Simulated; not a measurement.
{"formula": "Ag2MoI4O14", "space_group": "C2/c", "property": "relaxed structure and ground state", "method": {"name": "RPBE", "program": "dft", "in_general": "The crystal is relaxed with density functional theory in a plane-wave PAW code, using RPBE, a GGA functional, with spin. DFT starts from a learned potential's guess (PET-MAD or PET-OMat) where that lies near the starting structure, and from the starting structure too where the guess goes far. A few collinear magnetic orders are tried wherever a moment survives, and the relaxation keeps the starting symmetry unless such an order lowers it. All this is at 0 K, for perfectly ordered crystals, without zero-point energy, spin–orbit coupling, a Hubbard U or long-range dispersion forces."}, "values": {"volume_Å3_per_atom": 21.3, "density_g_per_cm3": 3.87, "formation_energy_eV_per_atom": -0.438, "band_gap_eV": 2.28, "least_direct_gap_eV": 2.31, "magnetic_order": "none"}, "structure": {"cell": {"a": 13.881, "b": 7.023, "c": 18.435, "beta": 95.46}, "sites": [["Ag", "8f", 0.1565, -0.038, 0.4724], ["Mo", "4e", 0, 0.9993, 0.25], ["I", "8f", 0.0655, 0.2699, 0.5961], ["I", "8f", 0.1832, 0.3822, 0.8257], ["O", "8f", 0.0019, 0.0728, 0.8551], ["O", "8f", 0.0005, 0.2359, 0.992], ["O", "8f", 0.0974, 0.1496, 0.2592], ["O", "8f", 0.1122, 0.2574, 0.7487], ["O", "8f", 0.0882, 0.5276, 0.3779], ["O", "8f", 0.1763, 0.1377, 0.5801], ["O", "8f", 0.2649, 0.3142, 0.1174]], "relaxed_in": "RPBE", "starting_structure": "a measured one from the Crystallography Open Database", "before_relaxation": {"space_group": "C2/c", "cell": {"a": 12.629, "b": 5.703, "c": 17.521, "beta": 99.78}, "sites": [["Ag", "8f", 0.1768, 0.0036, 0.461], ["Mo", "4e", 0, 0.9341, 0.25], ["I", "8f", 0.0413, 0.3962, 0.5886], ["I", "8f", 0.213, 0.4908, 0.8254], ["O", "8f", 0.0134, 0.1367, 0.8604], ["O", "8f", 0.0485, 0.3008, 0.9992], ["O", "8f", 0.1087, 0.1181, 0.2569], ["O", "8f", 0.1119, 0.3606, 0.7482], ["O", "8f", 0.127, 0.4086, 0.3911], ["O", "8f", 0.1612, 0.2468, 0.571], ["O", "8f", 0.2321, 0.2707, 0.1258]]}}, "measured": ["Measured at an unlisted temperature: a = 12.629 Å, b = 5.703 Å, c = 17.521 Å and β = 99.78° (Sun et al., Dalton Transactions, 2009; COD 7024506). The relaxed volume is 43.9% larger. In the measured cell, the relaxed fractional coordinates put the farthest atom 0.85 Å from its measured place. One Ag atom's 6 nearest O in the measured crystal lie at a mean of 2.55 Å, and in the relaxed one the same atoms lie at a mean of 3.07 Å. Either the calculation or the measurement may be at fault, since published coordinates are often much less sure than the cell."], "notes_on_the_results": {"notes": ["Relaxed Ag₂MoO₂(IO₃)₄: space group C2/c, 42 atoms in the primitive cell, 21.30 Å³ per atom, 3.87 g/cm³", "Neighbours: Ag has 4 O (2 at 2.31 to 2.33 and 2 at 2.63 to 2.91 Å, the nearest two 145° apart) [AgO₄, with angles of 60 to 145°; 1 more O at 3.02 Å]. Mo has 6 O (2 at 1.71, 2 at 2.00 and 2 at 2.38 Å, the nearest two 104° apart) [MoO₆ octahedron, uneven bonds, angles 75 to 104°]. I1 and I2 have 3 O at 1.80 to 1.94 Å [IO₃ trigonal pyramid]. O1 has 1 I at 1.94 Å, 1 Mo at 2.00 Å (I–O–Mo 132°) and 1 Ag at 2.91 Å. O2 has 1 I at 1.80 Å and 1 Ag at 2.63 Å (I–O–Ag 108°). O3 has 1 Mo at 1.71 Å. O4 has 1 I at 1.87 Å and 1 Mo at 2.38 Å (I–O–Mo 130°). O5 has 1 I at 1.82 Å. O6 and O7 have 1 I at 1.84 Å and 1 Ag at 2.31 to 2.33 Å (I–O–Ag 112 to 124°).", "The strongest bonds, judged by their lengths, form chains, and the shortest contact between those is I–O at 3.07 Å.", "DFT ends in this structure from a learned potential's guess, which lay near the starting structure.", "Formation energy: −0.438 eV per atom, from fcc Ag (space group Fm-3m), bcc Mo (space group Im-3m), solid I₂ (space group Cmce) and O₂ molecules.", "Magnetism: no moments survive from a start with parallel spins.", "Band gap (RPBE): 2.28 eV, indirect, from the zone-boundary point k = (1, 0, 0) to the zone-boundary point k = (0.5, 0.5, 0). The least direct gap is 2.31 eV, at the zone-boundary point k = (0.5, 0.5, 0). Here k is in the reciprocal axes of the conventional cell."]}, "run_times": {"this_calculation": ["The learned potential PET-MAD, first guess at the structure, which DFT may not use (42 atoms): 20 s on 4 vCPUs (AMD EPYC).", "RPBE single point (42 atoms, 15 k-points, spin-polarised): 96 s on 4 vCPUs (Intel Xeon).", "RPBE relaxation, unconverged (42 atoms, 15 k-points, 30 steps): 71 s on 16 vCPUs (AMD EPYC).", "RPBE relaxation, 2 runs (42 atoms, 2 steps): 15 s (48 k-points) and 25 s (15 k-points) on 16 vCPUs.", "RPBE single point with band energies, 2 runs (42 atoms, 15 k-points): 17 s (bands at 40 k-points) and 25 s (bands at 51 k-points) on 16 vCPUs (AMD EPYC).", "Together these used 49 vCPU-minutes."]}}